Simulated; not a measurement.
{"film": "amorphous In–Zn oxide (In:Zn = 2:1)", "defect": "one H in an oxygen vacancy", "method": "Plane-wave PAW DFT in VASP 6.6.1, with the potentials In_d, Ga_d_GW, Zn, O and H, at 450 eV, in a periodic amorphous cell of about 72 metal atoms, made self-consistent at the one k-point (¼, ¼, ¼). Each run begins with a rough one in PBEsol, which in a charged cell gives a BRMIX warning, as it starts from neutral atoms. Every run is a single point at a structure that r²SCAN relaxed in our DFT code, in a cell that a learned potential had quenched. A defect's structure is a minimum from a search about one site. It needn't be the lowest there, nor its charge the stable one. The cell has one defect for about 100 O, and a uniform background cancels any charge. Its O are matched to the perfect film's by the least movement, which also names any vacant site, and a distance from the defect is from the nearest of that site and its H. r²SCAN and LAK are meta-GGAs, and HSE06 is a screened hybrid. A shift is a core electron's binding energy, as XPS sees it, less its element's mean in the perfect cell. An initial-state shift has no hole, and is that of the depth of r²SCAN's 1s level, for the metals too. A shift with the hole comes from the cost in total energy of taking an electron from one atom's O 1s, In 3d, Ga 2p or Zn 2p shell and out of the cell, while the valence electrons relax, without spin, and the atoms and the other core electrons are held. That cost less the 1s level's depth is set against its mean over eight O, or two atoms of that metal, drawn at random from the perfect cell, and the difference is added to the initial-state shift. A defect's cell is aligned with the perfect one on the levels of the half of the atoms that lie furthest from the defect. The atoms described are any hydroxyl's O, the nearest metal to any H on metal and, where electrons are trapped, the nearby metal or pair of metals whose spheres gain most s electrons in r²SCAN. Beside an H, those must also match the metals that hold the electrons in our DFT code. If that leaves no O or no metal, the most changed one is added, which is that within 4 Å whose 1s level the defect moves most, up or down. In, Ga and Zn count as bonded to O within 2.65, 2.35 and 2.5 Å, and to H within 2.45, 2.2 and 2.25, and H to O within 1.3.", "film's_making": "The film is modelled by 8 cubic, periodic and stoichiometric cells of 168 atoms, with no surface and no hydrogen of their own. A learned potential cooled each from a melt, at 30 K/ps from 1,900 to 700 K, at no pressure. Most compositions were cooled more slowly, but those like this one then tend to crystallise. r²SCAN relaxed the cells to zero pressure, though a cube keeps a shear stress of about 1 GPa, and aged them: it put a vacancy (neutral, and +2) or a proton at each O, or a hydride beside each metal atom, relaxed, undid that and relaxed again, and kept any form that was over 0.04 eV lower with no O–O or metal–metal bond. A wider search can still find lower ones. A sputtered or ALD film isn't made so, and its structure may differ.", "known_errors": "An initial-state shift can have the wrong sign beside a defect: in our first 450 or so defects, r²SCAN's hole added 0.4 to 1.0 eV at a hydroxyl, and took 0.3 to 1.0 eV from a metal with trapped electrons, 0.2 ± 0.1 from a hydride's metal and 0.1 ± 0.2 from an O beside a vacancy. Beside a charged defect that was alone, with no free carriers, the shifts would be roughly 0.2 eV higher for each positive charge and lower for each negative one, which can be 100% of them, and that isn't added. The few drawn atoms leave the zero of the shifts with a hole unsure by about 0.04 eV, or 8% of a shift of 0.5 eV. In five defects' cells, a cutoff of 600 eV or four k-points moved r²SCAN's shifts by at most 0.01 eV, or 2% of their mean size. Between gases, such shifts were within about 5% of those of PySCF with all electrons, though each metal had only two or three gases. No larger cell was tried, and no second code has repeated a film.", "lab_check": "Against hydroxyls' measured O 1s shifts in eight crystalline hydroxides and oxyhydroxides, r²SCAN's were 14% (0.16 eV) off on average, mostly too small, which passes our bar of 25%. LAK's and HSE06's were 12% off. In amorphous InGaZnO₄, ZnGa₂O₄ and ZnAl₂O₄, seven separations of O 1s from a metal's line, less the same in that metal's own oxide, were 92% (0.23 eV) off in r²SCAN, which misses that bar, though the sources themselves scatter by 0.1 to 0.3 eV. The shifts of metal–metal bonds in GaSe and InSe had the right sign and were 33% too small, but are too few for a test. No shift at a vacancy or a hydride was checked.", "series": "XPS shifts: single H atoms in oxygen vacancies in amorphous In–Zn oxide (In:Zn = 2:1)", "cell": {"name": "cell 1, site 95, from a later search", "atoms_with_no_defect": "In48 Zn24 O96", "side_Å": 13.05, "film's_density_g/cm³": 6.48}, "charge": "−1", "hydrogen_is": "H on metal", "metals_about_the_vacant_site_in_the_perfect_film": "In3", "atoms_within_4_Å_of_the_defect_or_described_below,_by_their_numbers_in_this_cell,_xyz_in_Å": "the vacant site: -1.12 -1.43 0.54; H 167: 0.00 0.00 0.00; In 18: -1.82 -3.03 0.51; In 25: -2.67 -0.38 0.37; In 41: 1.07 -1.46 0.65; In 38: 1.26 1.38 -0.58; O 77: 0.31 -3.53 0.64; O 131: 2.65 0.06 0.30; O 146: 0.51 2.37 1.18; O 139: 0.31 0.93 -2.58; O 99: 1.52 -1.89 -1.43; O 145: 0.63 -0.94 2.73; O 163: -2.82 -0.41 -1.78; O 73: -1.68 -3.61 -1.53; O 106: -2.89 -1.51 3.14; O 147: -2.67 1.71 0.31; Zn 59: -1.13 3.07 0.56; In 3: -1.04 -2.26 3.76; O 91: -1.71 -4.00 2.58; In 31: 0.35 1.19 3.13; Zn 53: -1.57 0.53 -3.10; O 79: -3.70 -3.86 0.61; O 97: -4.67 -0.92 1.02; In 2: 0.70 -4.00 -1.42; In 43: 0.92 -1.22 -3.44; In 6: -2.68 -2.37 -2.87; In 24: -4.42 -2.78 2.24; O 161: 2.35 2.74 -1.66", "about_this_form": ["In r²SCAN this form's highest filled level lies over the conduction edge or within 0.3 eV of it, so in a larger cell the band may take its electrons.", "Its H is bonded as at charge +1, and metals nearby trap the two further electrons. Except in Ga-rich films with no In, such forms nearly always lie over their site's form at +1 in HSE06, even with the Fermi level at the conduction edge."], "atoms": [{"line": "O 1s of atom 131", "is": "the most changed O within 4 Å", "neighbours_(and_how_many_O_each_metal_has)": "In at 2.11 Å (4 O), In at 2.18 Å (6 O), In at 2.19 Å (5 O), In at 2.23 Å (5 O)", "from_the_defect_Å": 2.67, "in_the_perfect_film": "In at 2.06 Å (4 O), In at 2.21 Å (6 O), In at 2.23 Å (6 O), In at 2.23 Å (5 O)", "moved_from_there_Å": 0.18, "initial-state_shift_in_r²SCAN_eV": 0.19, "of_which_the_change_from_the_perfect_film_eV": -0.29, "shift_with_the_hole_eV": {"r²SCAN": 0.15, "LAK": 0.17, "HSE06": 0.17}}, {"line": "In 3d of atom 41", "is": "the nearest metal to an H on metal", "neighbours": "O at 2.18, 2.19, 2.20, 2.20 and 2.23 Å; H at 1.92 Å; nearest metal In at 3.03 Å", "from_the_defect_Å": 1.92, "in_the_perfect_film": "O at 2.11, 2.17, 2.19, 2.21, 2.23 and 2.27 Å; nearest metal In at 3.11 Å", "moved_from_there_Å": 0.13, "initial-state_shift_in_r²SCAN_eV": 0.57, "of_which_the_change_from_the_perfect_film_eV": 0.18, "shift_with_the_hole_eV": {"r²SCAN": 0.34, "LAK": 0.34, "HSE06": 0.38}}, {"line": "In 3d of atom 25", "is": "a metal with a share of the trapped electrons", "neighbours": "O at 2.10, 2.15 and 2.17 Å; nearest metal In at 2.78 Å", "from_the_defect_Å": 1.88, "in_the_perfect_film": "O at 2.05, 2.06, 2.09 and 2.12 Å; nearest metal In at 3.38 Å", "moved_from_there_Å": 0.18, "s_electrons_gained_in_r²SCAN": 0.13, "initial-state_shift_in_r²SCAN_eV": 0.4, "of_which_the_change_from_the_perfect_film_eV": 0.15, "shift_with_the_hole_eV": {"r²SCAN": -0.2, "LAK": -0.24, "HSE06": -0.17}}, {"line": "In 3d of atom 18", "is": "a metal with a share of the trapped electrons", "neighbours": "O at 2.06, 2.13, 2.19 and 2.28 Å; nearest metal In at 2.78 Å", "from_the_defect_Å": 1.75, "in_the_perfect_film": "O at 2.04, 2.09, 2.13, 2.16 and 2.18 Å; nearest metal In at 3.12 Å", "moved_from_there_Å": 0.47, "s_electrons_gained_in_r²SCAN": 0.1, "initial-state_shift_in_r²SCAN_eV": 0.12, "of_which_the_change_from_the_perfect_film_eV": 0.25, "shift_with_the_hole_eV": {"r²SCAN": -0.39, "LAK": -0.45, "HSE06": -0.39}}], "other_atoms_within_4_Å": {"columns": "the atom (and its neighbours), its distance from the defect in Å, its initial-state shift in r²SCAN, and the change in that from the perfect film, in eV", "rows": ["In 38 (4 O and 1 H, was 4 O) 1.95 0.49 0.08", "O 77 (In4) 2.54 0.78 0.09", "O 146 (In2Zn2, was In2Zn) 2.70 0.40 0.24", "O 139 (In3Zn) 2.76 0.69 -0.09", "O 99 (In4) 2.82 0.20 -0.08", "O 145 (In4) 2.84 0.92 0.18", "O 163 (In3Zn) 3.05 0.00 0.04", "O 73 (In3) 3.06 -0.20 0.20", "O 106 (In3) 3.15 -0.35 -0.19", "O 147 (In3Zn) 3.19 0.38 0.13", "Zn 59 (4 O) 3.32 0.28 0.16", "In 3 (6 O) 3.32 0.01 -0.10", "O 91 (In4) 3.34 -0.11 -0.16", "In 31 (5 O) 3.37 0.26 0.25", "Zn 53 (4 O) 3.51 0.33 0.05", "O 79 (In3) 3.55 -0.60 -0.18", "O 97 (In4) 3.62 -0.05 -0.18", "In 2 (6 O, was 5 O) 3.71 0.21 0.01", "In 43 (6 O) 3.76 0.54 0.08", "In 6 (6 O) 3.87 -0.03 0.28", "In 24 (6 O) 3.95 -0.15 0.02", "O 161 (In3Zn) 3.97 -0.07 -0.07"]}, "initial-state_shifts_in_r²SCAN_of_the_cell's_95_O": {"mean_change_from_the_perfect_film_of_the_14_within_4_Å_eV": -0.03, "greatest_eV": {"here": 0.92, "at_the_same_sites_in_the_perfect_film": 0.78}, "number_over_+0.8_eV": {"here": 1, "at_the_same_sites_in_the_perfect_film": 0}}, "rough_addition_to_the_shifts_beside_the_defect_if_it_were_alone,_with_no_background_or_free_carriers,_as_a_point_charge_in_the_film's_calculated_static_permittivity_eV": -0.18, "mean_seconds_for_one_hole_on_16_vCPUs,_with_the_last_two_starting_from_r²SCAN's_orbitals": {"the start in PBEsol": 238, "r²SCAN": 434, "LAK": 560, "HSE06": 2294}, "run_times": ["r²SCAN ground state, with core levels and field gradients, in VASP, 2 runs (168 atoms): 673 to 677 s each on 16 vCPUs (AMD EPYC).", "single points with a core hole in r²SCAN, then LAK, then HSE06, in VASP, 4 runs (168 atoms): 3,250 to 3,871 s each on 16 vCPUs (AMD EPYC).", "LAK ground state, with core levels and field gradients, in VASP (168 atoms): 630 s on 16 vCPUs (Intel Xeon).", "HSE06 ground state, with core levels and field gradients, in VASP (168 atoms): 3,285 s on 16 vCPUs (AMD EPYC)."]}